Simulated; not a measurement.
{"formula": "CsZnRhF6", "space_group": "Imma", "property": "relaxed structure and formation energy", "method": {"name": "r²SCAN", "program": "dft", "known_error": "On oxides and halides in our tests, it missed measured formation enthalpies by 0.07 eV per atom and volumes by 1% on average. Its competing phases and elements may have used any of our builds. Put on one zero, their energies agreed within 0.13 meV per atom in nine of ten, but about one magnetic run in fifty ended in another state."}, "notes": ["A learned potential took the relaxation's first steps, and DFT finished it. No distortion of lower symmetry was looked for, except any that an order of spins or orbitals brings, so the crystal may be unstable against one.", "The hull is built from a list of measured and predicted phases of these elements, in the same method. Most of those were relaxed by a learned potential and then loosely by DFT, which in a few left the potential's cell as it was.", "In our tests the cohesive energies of 22 transition metals missed by 0.4 eV per atom on average, and a compound carries its elements' errors in proportion.", "A label such as F1 counts that element's sites, in the structure's order.", "The formation energy is relative to bcc Cs, hcp Zn, fcc Rh and F₂ molecules.", "Our list of phases has no other structure of this formula, so none was compared.", "In our tests on compounds of Rh, Ir, Pd, Pt or Au with oxygen or a halogen, the gap in r²SCAN was typically 30 to 50% narrower than HSE06's, which may itself be too wide."], "structure": {"cell": {"a": 7.321, "b": 7.357, "c": 10.574}, "sites": [["Cs", "4e", 0, 0.25, 0.6383], ["Zn", "4a", 0, 0, 0], ["Rh", "4c", 0.25, 0.25, 0.25], ["F", "4e", 0, 0.25, 0.3244], ["F", "4e", 0, 0.25, 0.9349], ["F", "16j", 0.2013, 0.0526, 0.128]], "relaxed_in": "r²SCAN", "before_relaxation": {"source": "a calculated one from the Alexandria database", "space_group": "Imma", "cell": {"a": 7.449, "b": 7.472, "c": 10.776}, "sites": [["Cs", "4e", 0, 0.25, 0.6373], ["Zn", "4a", 0, 0, 0], ["Rh", "4c", 0.25, 0.25, 0.25], ["F", "4e", 0, 0.25, 0.323], ["F", "4e", 0, 0.25, 0.9339], ["F", "16j", 0.2031, 0.0521, 0.1279]]}}, "values": {"formation_energy_eV_per_atom": -2.417, "energy_above_hull_meV_per_atom": 0, "cohesive_energy_eV_per_atom": 3.85, "band_gap_eV": 1.72, "gap_is_direct": true, "least_direct_gap_eV": 1.72, "density_g_per_cm3": 4.84, "volume_Å3_per_atom": 15.82, "magnetic_order": "none", "dimensions_of_bonding": 3, "is_polar": false, "nearest_neighbours_Å": {"Zn–F": 1.96, "Rh–F": 1.98, "Cs–F": 3.12}, "neighbours": {"Cs": "18 F at 3.12 to 3.85 Å", "Zn": "6 F (2 at 1.96 and 4 at 2.04 Å) [ZnF₆ octahedron, angles 87 to 93°]", "Rh": "6 F (4 at 1.98 and 2 at 1.99 Å) [RhF₆ octahedron, angles 85 to 95°]", "F1": "2 Rh at 1.99 Å (133° apart) and 1 Cs at 3.32 Å", "F2": "2 Zn at 1.96 Å (139° apart) and 1 Cs at 3.14 Å", "F3": "1 Rh at 1.98 Å, 1 Zn at 2.04 Å (Rh–F–Zn 135°) and 2 Cs at 3.12 and 3.64 Å"}, "shortest_distances_of_other_pairs_Å": {"Rh–Rh": 3.66, "Zn–Zn": 3.68, "Zn–Rh": 3.7}, "lowest_mixture_of_other_formulas": [{"formula": "Cs2RhF5", "space_group": "Pnma", "share_of_atoms": 0.444, "formation_energy_eV_per_atom": -2.508, "structure_is_by_analogy": true}, {"formula": "ZnF2", "space_group": "P4_2/mnm", "share_of_atoms": 0.333, "formation_energy_eV_per_atom": -2.591, "structure_is_from": "the Materials Project"}, {"formula": "RhF3", "space_group": "R-3c", "share_of_atoms": 0.222, "formation_energy_eV_per_atom": -1.811, "structure_is_from": "the Materials Project"}], "energy_above_that_mixture_meV_per_atom": -36}, "notes_on_the_results": {"notes": ["Through its 6 F, Zn shares corners with 2 Zn (Zn–F–Zn 139°) and 4 Rh. Through its 6 F, Rh shares corners with 4 Zn and 2 Rh (Rh–F–Rh 133°). That count leaves out Cs.", "The relaxed crystal is itself among the listed phases, one from Alexandria.", "No moments survive from a start with parallel spins.", "The band gap is direct, at Γ."]}, "run_times": {"relaxation_and_ground_state": ["The learned potential PET-MAD, first guess at the structure, which DFT may not use (18 atoms): 11 s on 4 vCPUs (Intel Xeon).", "r²SCAN single point, 2 runs (18 atoms): 10 s (5×5×5 k-mesh) and 20 s (45 k-points, spin-polarised) on 4 vCPUs.", "r²SCAN relaxation (18 atoms, 45 k-points, 4 steps): 6 s on 16 vCPUs (Intel Xeon).", "r²SCAN single point with band energies (18 atoms, 45 k-points, bands at 63 k-points): 5 s on 16 vCPUs (AMD EPYC).", "r²SCAN single point with band energies (18 atoms, 45 k-points, bands at 15 k-points): 15 s on 4 vCPUs (Intel Xeon).", "Together these used 6.7 vCPU-minutes."]}}